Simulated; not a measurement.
{"formula": "NiMnTe", "space_group": "F-43m", "property": "magnetic moments under pressure", "method": {"name": "r²SCAN, from cells of slightly less and more volume with the shape and atoms relaxed, at 0 K", "program": "dft", "known_error": "In our tests of r²SCAN on three strongly magnetic metals, the net moment's fall with pressure was within 12% of the measured one in two of them, but three times too small in YFe₂, and in 29 crystals whose d ln m/d ln V was 1 or more, another meta-GGA found no magnetic order in half, and typically differed by a factor of two in the rest."}, "notes": ["r²SCAN can give V, Cr or Mn moments that are too large, or that the real metal lacks, and may then make it far too soft. In one test, on ten metals in which a third or more of the atoms were of those elements and had at least 1 μB, three bulk moduli were 24 to 43% below the measured ones, and the rest within 18%.", "The values leave out spin–orbit coupling.", "The remaining notes are on the crystal's structure and ground state.", "r²SCAN can give a metal moments that are too large, or that the real one lacks, and can choose the wrong order.", "r²SCAN's large moments on Mn made several metals' volumes over 5% too large in our tests."], "caution": "The crystal's structure or ground state is in some doubt; see the notes after the results.", "structure": {"cell": {"a": 5.99}, "sites": [["Ni", "4a", 0, 0, 0], ["Mn", "4c", 0.25, 0.25, 0.25], ["Te", "4d", 0.75, 0.75, 0.75]], "relaxed_in": "r²SCAN", "starting_structure": "a calculated one from the Alexandria database"}, "values": {"log_moment_slope_with_log_volume": 0.03, "hydrostatic_bulk_modulus_GPa": 104}, "ground_state": {"method": "r²SCAN", "program": "dft", "energy_above_hull_meV_per_atom": 80, "magnetic_order": "ferromagnetic", "kind_of_order_is_decided_in_this_method": false}, "notes_on_the_results": {"notes": ["With 2% less and more volume (steps of 0.02 in ln V), and the shape and atoms relaxed, in the same magnetic order, the pressure changes by +2.17 and −1.97 GPa, which is a bulk modulus of 104 GPa.", "The integral of the spin density's size, which is 1.74 μB per atom, changes by −0.06% when squeezed and by +0.05% when stretched, so d ln m/d ln V is 0.03. The net moment doesn't change.", "The remaining notes are on the crystal's structure and ground state.", "The magnetic order is undecided, since the lowest states are too close to rank with confidence.", "The ground state's bands, in r²SCAN, touch or overlap only slightly, and that functional can close a real gap."]}, "run_times": {"this_property": ["r²SCAN relaxation in a fixed cell, 3 runs (3 atoms, 16×16×16 k-mesh, spin-polarised, 1 step): 6 to 8 s each on 16 vCPUs, summing to 21 s."]}}